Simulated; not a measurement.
{"formula": "TiTaNbPd", "space_group": "F-43m", "property": "plasma frequency and Fermi velocity", "method": {"name": "r²SCAN", "program": "The DFT code and BoltzTraP2 26.3.1", "known_error": "In our tests on 28 metals, its plasma frequencies missed the measured ones by 13% in the median and were mostly too high, most of all in the magnets Fe and FeSn, at 1.7 and 2.6 times the measured."}, "notes": ["BoltzTraP2 interpolated the bands from 256 irreducible k-points. The sums over the Fermi surface are at 300 K, without spin–orbit coupling. The plasma frequency is Drude's, unscreened. All electrons are taken to have one mean free path λ, which isn't calculated. Correlations that make electrons heavier are left out."], "values": {"plasma_frequency_eV": 3.43, "rms_fermi_velocity_1e5_m_per_s": 3.94, "resistivity_times_mean_free_path_1e-16_ohm_m2": 17.4}, "structure": {"cell": {"a": 6.418}, "sites": [["Ti", "4a", 0, 0, 0], ["Ta", "4b", 0.5, 0.5, 0.5], ["Nb", "4c", 0.25, 0.25, 0.25], ["Pd", "4d", 0.75, 0.75, 0.75]], "relaxed_in": "r²SCAN", "starting_structure": "a calculated one from the Alexandria database"}, "ground_state": {"method": "r²SCAN", "program": "dft", "energy_above_hull_meV_per_atom": 103, "magnetic_order": "none"}, "notes_on_the_results": {"notes": ["On their own k-mesh, these sums have 0.48 states per eV and atom at the Fermi level."]}, "run_times": {"this_property": ["r²SCAN single point with band energies, 5 runs (4 atoms, 9×9×9 k-mesh): from 10 s (bands at 47 k-points) to 28 s (bands at 320 k-points) on 4 vCPUs, summing to 96 s.", "BoltzTraP2, band interpolation and Boltzmann transport, 3 runs (4 atoms, 5 bands): from 6 s (47 irreducible k-points) to 8 s (256 irreducible k-points) on 4 vCPUs (AMD EPYC), summing to 21 s.", "Together these used 7.8 vCPU-minutes."]}}